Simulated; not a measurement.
{"step": "Al(CH3)2BrCl* + TiBr3* → Ti(CH3)Br3* + Al(CH3)BrCl*", "face": "Al₃Ti(110)", "about": "Part of a network of reactions for the thermal atomic layer deposition of Al3Ti on itself. The slab was cut from the crystal at rev-vdW-DF2's lattice (a = 3.833, c = 8.610 Å), and is 8.1 Å thick, with its lowest 57% of atoms held and Al outermost. In rev-vdW-DF2 it had the lowest surface energy of 23 endings of 9 low-index faces that aren't polar, each in its smallest cell, at chemical potentials midway between those of the film's equilibria with its two neighbouring solids. In rev-vdW-DF2's tests of this slab with Cl, CO and an adatom, a finer k-mesh than the energies' moved an energy of adsorption by up to 0.03 eV (1.9%), a wider cell (where the site was the same) by 0.007 eV (0.5%), and more held layers by 0.07 eV (4.5%), where the percentages are of those energies' mean size.", "method": "Plane-wave PAW DFT in our DFT code. rev-vdW-DF2 made the structures and vibrations, from starts that learned potentials proposed, and r²SCAN+rVV10, optB88-vdW and RPBE are single points on those structures. optB88-vdW is close kin to rev-vdW-DF2, so their agreement shows little, and RPBE has no dispersion, so it binds large fragments too weakly. A star marks what is adsorbed. Each fragment is alone in its cell on a clean face, where a film that grows is crowded and rough. Energies are electronic, with no zero-point energy unless they say so. The slab is Al66Ti18, with its lowest 48 atoms held, in a cell of 1.40 nm² by 27.5 Å, with a dipole correction. Its k-mesh is 2×2 shifted for structures and 3×3 shifted for energies, which are extrapolated from a Gaussian smearing of 0.2 eV. Each energy had a search for lower electronic states. rev-vdW-DF2's also tested for a magnet, and the other methods have spin only where it found one. Wavenumbers are with the slab held still, so by the reduced mass the stretch of a bond to one of its atoms is too low, by up to about half where that atom is much the lighter. Reactants and products are each at their lowest found, and apart, from runs that aren't among those timed here. Atoms count as bonded within 1.22 times the sum of their covalent radii plus 0.1 Å, and hollows of different stacking aren't told apart.", "search": "The learned potential PET-MAD began 36 scans and 80 guesses with the bonds half made, and refined the lowest. Another learned potential climbed from 32 copies of the lowest tops. DFT tried 2 of the lowest paths, and a lower one may exist. Moves between sites and conformers are taken to be faster than the step. One calculator jumped between all these structures, which is the likely cause of any warning on its trajectory's energy.", "known_errors": ["Against 15 barriers of small molecules on Ru, Rh, Ir and NiAl, derived from measurements (three are those of functionals that match molecular beams, one of them RPBE), the mean absolute error was 0.41 eV (46% of the mean size) in rev-vdW-DF2, 0.50 (55%) in r²SCAN+rVV10, 0.35 (39%) in optB88-vdW and 0.16 (18%) in RPBE. On average rev-vdW-DF2 put the 7 from the gas 0.56 eV (77%) too low, the 5 splittings on the surface 0.29 eV (31%) too low and the 3 recombinations 0.28 eV (22%) too high. In rev-vdW-DF2, 29 differences between them of over 0.2 eV (0.87 on average) were 58% off, and 86% had the right sign. So rev-vdW-DF2 missed our pass mark (0.2 eV and 25%, with differences under 50% off and 85% right in sign). RPBE met it. Trends between faces are barely tested. No measured case had a halogen, a precursor or a large ligand, or was on Mo or a silicide.", "In all 26 whole reactions that were checked against tabulated enthalpies (of metal halides, carbonyls and RuO₄), all four methods put the way from the gaseous precursor to the film too far uphill, by a mean 1.6 to 1.9 eV a molecule (47% to 57% of the mean size). Their spread doesn't show this error, and how it's shared among the steps is unknown.", "A random 162 steps were searched again on PET-MAD alone, about three times as hard and from another seed. In rev-vdW-DF2 its top was over 0.1 eV lower (about 14% of a typical barrier) in 24, and that much higher in 11. Only 10 of the lower ones were converged saddles that lead to the products, and those were at most 0.5 eV lower.", "As a test of the program alone, VASP made r²SCAN+rVV10 single points on the same structures for 1099 steps of smaller fragments without spin. Its barriers differed from our DFT code's by a mean 0.004 eV (0.6% of their mean size), and by at most 0.03."], "outcome": "The top is a saddle that was converged on DFT's forces, with a negative curvature along its mode. DFT relaxations from its two sides gave the structures before and after it. Those could stop at 0.05 eV/Å, so either may be a shelf and no true minimum. It's the highest point of a path of several stages, not all of which DFT followed.", "reaction_energy_eV": {"rev-vdW-DF2": -0.6, "r²SCAN+rVV10": -0.59, "optB88-vdW": -0.45, "RPBE": -0.21, "range": "0.39 eV, 84% of their mean size (0.15 eV without RPBE)", "signs": "agree"}, "in_rev-vdW-DF2": {"apart": {"Al(CH3)2BrCl*": "Br to 1 Al; Cl to 1 Al", "TiBr3*": "Ti to 4 Al and 1 Ti; Br to 1 Al (×3)", "Al(CH3)BrCl*": "Al to 4 Al and 1 Ti; Br to 1 Al; Cl to 1 Al", "Ti(CH3)Br3*": "Ti to 4 Al and 1 Ti; Br to 1 Al (×3); C to 1 Al"}, "along_the_path": {"before": {"eV_against_the_top_on_the_structures_mesh": -0.83, "parting_Al1–C7_Å": 1.95, "forming_C7–Ti12_Å": 4.88, "bonded": "Br to 1 Al (×4); Cl to 1 Al; Ti to 4 Al and 1 Ti"}, "top": {"eV_against_the_top_on_the_structures_mesh": 0.0, "parting_Al1–C7_Å": 2.39, "forming_C7–Ti12_Å": 3.02, "bonded": "C to 1 Al; Ti to 4 Al and 1 Ti; Br to 1 Al (×3)"}, "after": {"eV_against_the_top_on_the_structures_mesh": -0.21, "parting_Al1–C7_Å": 2.5, "forming_C7–Ti12_Å": 2.44, "bonded": "C to 1 Al; Ti to 4 Al and 1 Ti; Br to 1 Al (×3)"}}, "at_the_top": {"bonds_to_the_slab_Å": {"C7–Al(s)": [2.14], "Ti12–Ti(s)": [2.71], "Ti12–Al(s)": [2.94, 2.95, 2.96, 3.02], "Br13–Al(s)": [2.6], "Br14–Al(s)": [2.5], "Br15–Al(s)": [2.82]}, "own_bonds_Å": {"Al1–Br2": 2.36, "Al1–C3": 1.94, "Al1–C7": 2.39, "Al1–Cl11": 2.15, "Ti12–Br13": 2.56, "Ti12–Br14": 2.61, "Ti12–Br15": 2.48}, "bader_charge_e": -1.69, "bader_charges_e": {"Al1": 2.27, "Br2": -0.78, "C3": -0.72, "C7": -0.79, "Cl11": -0.83, "Ti12": 1.11, "Br13": -0.68, "Br14": -0.7, "Br15": -0.63}, "work_function_eV": {"clean": 4.3, "with_it": 4.57}, "d_band_centre_of_the_bonded_atoms_when_clean_eV": 1.23, "largest_move_of_a_slab_atom_Å": 0.17, "wavenumbers_cm-1": "44i 14 22 31 41 46 49 52 74 80 89 91 102 117 120 122 126 129 150 181 188 206 220 253 282 282 379 442 654 664 679 718 863 912 1187 1324 1379 1399 1403 2847 2938 3015 3017 3019 3061", "structure_Å": "Al1 0.00 0.00 3.79; Br2 1.95 -1.08 3.02; C3 0.17 0.93 5.49; H4 1.02 1.62 5.47; H5 0.34 0.21 6.31; H6 -0.74 1.50 5.72; C7 -0.37 1.79 2.25; H8 0.00 2.47 3.03; H9 -1.40 1.48 2.41; H10 0.35 0.99 1.99; Cl11 -1.70 -1.24 3.36; Ti12 0.97 4.41 1.53; Br13 2.74 2.84 2.51; Br14 2.35 6.36 2.56; Br15 -1.08 5.38 2.54; Al(s) -0.51 2.26 0.17; Ti(s) 0.90 4.43 -1.19; Al(s) 2.27 6.63 0.08; Al(s) -0.52 6.58 0.04; Al(s) 2.31 2.27 0.00"}}, "doubts": ["Some of these results are doubtful; see the notes after them."], "notes_on_the_results": {"doubts": ["TiBr3* has a moment in r²SCAN+rVV10 that differs from rev-vdW-DF2's by over 2 μB, so that energy may include the slab's own magnetism.", "TiBr3* had the program's warning on its electronic state: unconfirmed state."]}, "run_times": ["a search for a fragment's poses with the learned potential PET-MAD (95 atoms): 615 s on 16 vCPUs (Intel Xeon).", "a search for a step's saddles with the learned potential PET-MAD (99 atoms): 3,390 s on 16 vCPUs (Intel Xeon).", "rev-vdW-DF2 search for a saddle and its ends in our DFT code, with the learned potential PET-MAD choosing the steps (99 atoms): 1,920 s on 16 vCPUs (AMD EPYC).", "rev-vdW-DF2 relaxation of a slab in our DFT code (84 atoms): 22 s on 16 vCPUs (AMD EPYC).", "rev-vdW-DF2 single point on a slab in our DFT code, with a search for lower electronic states, 3 runs (84 to 99 atoms): 15 to 279 s each on 16 vCPUs (AMD EPYC).", "r²SCAN+rVV10 single point on a slab in our DFT code, with a search for lower electronic states, 2 runs (84 to 99 atoms): 85 to 138 s each on 16 vCPUs (AMD EPYC).", "optB88-vdW single point on a slab in our DFT code, with a search for lower electronic states, 2 runs (84 to 99 atoms): 29 to 108 s each on 16 vCPUs (AMD EPYC, Intel Xeon).", "RPBE single point on a slab in our DFT code, with a search for lower electronic states, 2 runs (84 to 99 atoms): 21 to 36 s each on 16 vCPUs (AMD EPYC).", "searches for saddles and their ends with a learned potential, and not DFT (99 atoms): 57 s on one shared H100.", "rev-vdW-DF2 force constants of an adsorbate by finite differences in our DFT code, 3 runs (99 atoms): 416 to 701 s each on 16 vCPUs (AMD EPYC)."]}